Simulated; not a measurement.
{"formula": "BaSiF6", "space_group": "R-3m", "property": "effective masses", "method": {"name": "r²SCAN without spin–orbit coupling or phonons, as the bare bands' conductivity masses, averaged over each edge's carriers at 300 K", "program": "The DFT code and BoltzTraP2 26.3.1"}, "notes": ["A carrier's mass is the harmonic mean over directions.", "The distance to the next band is the least at one k-point, among the states within 0.1 eV of the edge.", "The remaining notes are on the crystal's structure and ground state.", "The gap of a halide in r²SCAN is typically 25 to 35% too narrow, by our tests."], "caution": "Some of these results are doubtful; see the notes after them.", "values": {"electron_mass_mₑ": 0.51, "electron_masses_by_direction_mₑ": {"in the ab plane": 0.5, "along c": 0.53}, "electron_density_of_states_mass_mₑ": 0.5, "effective_density_of_conduction_states_at_300_K_per_cm3": 9e+18, "conduction_bottom_at": "Γ", "distance_to_the_next_conduction_band_eV": 1.25, "hole_mass_mₑ": 3.5, "hole_masses_by_direction_mₑ": {"in the ab plane": 2.7, "along c": 8.1}, "hole_density_of_states_mass_mₑ": 3.8, "effective_density_of_valence_states_at_300_K_per_cm3": 1.8e+20, "valence_top_at": "Γ", "distance_to_the_next_valence_band_eV": 0.44}, "structure": {"cell": {"a": 7.199, "c": 6.98}, "sites": [["Ba", "3a", 0, 0, 0], ["Si", "3b", 0, 0, 0.5], ["F", "18h", 0.1099, 0.8901, 0.643]], "relaxed_in": "r²SCAN", "starting_structure": "a measured one from the Crystallography Open Database"}, "ground_state": {"method": "r²SCAN", "program": "dft", "energy_above_hull_meV_per_atom": 0, "magnetic_order": "none"}, "notes_on_the_results": {"on_the_method": {"known_error": "We have no test on bands as narrow as its holes', whose masses depend strongly on the functional, and whose real carriers often hop as small polarons, while in our tests the electrons' masses of 12 semiconductors were 8% off HSE06's."}}, "run_times": {"this_property": ["r²SCAN single point with band energies, 3 runs (8 atoms, 100 k-points): from 4 s (bands at 110 k-points) to 7 s (bands at 64 k-points) on 4 vCPUs, summing to 18 s.", "r²SCAN single point with band energies, 2 runs (8 atoms, 100 k-points, bands at 320 k-points): 3 to 8 s each on 16 vCPUs.", "BoltzTraP2, band interpolation and Boltzmann transport (8 atoms, 4 bands, 222 irreducible k-points): 5 s on 4 vCPUs (AMD EPYC).", "Together these used 4.5 vCPU-minutes."]}}